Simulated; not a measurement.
{"formula": "LaNiBN", "space_group": "P4/nmm", "property": "surface energy and work function", "of": {"face": "(1 0 0)", "termination": "LaNiBN, with LaNiBN at 1.87 Å beneath it as cut"}, "method": {"name": "r²SCAN on a slab", "program": "dft", "known_error": "In our r²SCAN tests, work functions were 0.2 eV too low on average and up to 0.7 (37 faces of 16 crystals), and five elements' mean surface energies within 21% of measurement; compounds' are untested."}, "notes": ["The slab has no spin, so any moment that Ni would take up at the face is left out.", "The surface stress is rough: in our test on one face of a metal, it went from 0.8 to 1.9 N/m with the mesh and the thickness.", "The cut breaks 14.4 La–La (3.73 to 3.74 Å), 14.4 La–N (2.64 Å), 7.2 La–Ni (3.04 Å), 7.2 Ni–B (2.14 Å) and 7.2 Ni–Ni (2.64 Å) bonds per nm², besides 14.4 La–B (2.97 Å) contacts, for the two new faces together.", "The slab is bare and stoichiometric. A learned potential (PET-OMat) chose its cut and starting positions, from which r²SCAN relaxed it. A reconstruction may have been missed, and no other thickness was tried."], "values": {"surface_energy_J_per_m2": 1.65, "work_function_eV": 2.89, "tensile_surface_stress_averaged_over_directions_N_per_m": 1.4, "outer_atoms_move_out_from_slab_middle_A": {"La": -0.01, "Ni": -0.26, "B": -0.09, "N": -0.1}}, "structure": {"origin_choice": 2, "cell": {"a": 3.736, "c": 7.437}, "sites": [["La", "2c", 0.25, 0.25, 0.3231], ["Ni", "2a", 0.75, 0.25, 0], ["B", "2c", 0.25, 0.25, 0.8589], ["N", "2c", 0.25, 0.25, 0.6645]], "relaxed_in": "r²SCAN", "starting_structure": "a calculated one from the Materials Project", "slab": {"atoms": 24, "thickness_A": 11.2, "surface_cell": {"a": 3.74, "b": 7.44, "gamma": 90.0}}}, "ground_state": {"method": "r²SCAN", "program": "dft", "energy_above_hull_meV_per_atom": 4, "magnetic_order": "none"}, "run_times": {"this_property": ["The learned potential PET-OMat, first guess at the structure, which DFT may not use (8 atoms): 8 s on 4 vCPUs (AMD EPYC).", "The learned potential PET-OMat, screening and relaxations of candidate slabs, 3 runs (at most 112 atoms): from 44 s (1 face) to 5.0 min (13 faces) on 16 vCPUs (AMD EPYC), summing to 6.6 min.", "r²SCAN relaxation in a fixed cell, 4 runs (cell with vacuum): from 13 s (16 atoms, 100 k-points, 5 steps) to 96 s (64 atoms, 21 k-points, 6 steps) on 16 vCPUs, summing to 2.8 min.", "r²SCAN single point, 4 runs: from 19 s (8 atoms, 2,025 k-points) to 59 s (8 atoms, 2,200 k-points) on 4 vCPUs (AMD EPYC), summing to 2.3 min.", "r²SCAN single point, 4 runs: from 21 s (24 atoms, 120 k-points, cell with vacuum) to 63 s (64 atoms, 44 k-points, cell with vacuum) on 16 vCPUs (AMD EPYC), summing to 2.8 min.", "Together these used 3.4 vCPU-hours.", "These runs were for 4 cuts of its faces together."]}}